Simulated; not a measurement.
{"formula": "RbNbO3", "space_group": "Amm2", "property": "spin–orbit splittings at the band edges", "method": {"name": "r²SCAN with spin–orbit coupling", "program": "dft", "known_error": "In our tests on 11 semiconductors with no atom heavier than tellurium, r²SCAN's split-off energies were typically 5% under the measured ones (in Carrier and Wei, arXiv:cond-mat/0403409), while its gaps are usually too narrow, and its spin splittings have had only one test against measurement (Sakano et al., arXiv:1205.3005)."}, "notes": ["The bands, and so the gap, were made self-consistent with spin–orbit coupling, with no atom moved.", "Coordinates of k are in the reciprocal axes of the conventional cell.", "The remaining notes are on the crystal's structure and ground state.", "The measured crystal that matches it was made under high pressure, and may be only metastable at normal pressure.", "A real form can lie above another if it is made at high pressure or temperature. DFT can also misrank two forms, as r²SCAN puts rutile above anatase, and hcp Co above bcc.", "The gap in r²SCAN is typically 20 to 30% too narrow, by our tests."], "caution": "The crystal's structure or ground state is in some doubt; see the notes after the results.", "values": {"r²SCAN_gap_without_the_coupling_eV": 2.81, "r²SCAN_gap_with_the_coupling_eV": 2.81, "valence_top_at": "zone-boundary point k = (0.5, 0, 1)", "conduction_bottom_at": "Γ", "valence_spin_splitting_meV": 0, "valence_spin_splitting_coefficient_α_eV_Å": "under 0.05", "conduction_spin_splitting_meV": 0, "conduction_spin_splitting_coefficient_α_eV_Å": "under 0.05"}, "structure": {"cell": {"a": 3.981, "b": 5.865, "c": 5.907}, "sites": [["Rb", "2a", 0, 0, 0], ["Nb", "2b", 0.5, 0, 0.4781], ["O", "2a", 0, 0, 0.5239], ["O", "4e", 0.5, 0.2395, 0.2741]], "relaxed_in": "r²SCAN", "starting_structure": "a measured one from the Crystallography Open Database"}, "ground_state": {"method": "r²SCAN", "program": "dft", "energy_above_hull_meV_per_atom": 28, "magnetic_order": "none"}, "notes_on_the_results": {"notes": ["Without the coupling, the valence edge at the zone-boundary point k = (0.5, 0, 1) has three levels within 266 meV. With it, the second pair of levels there lies 47 meV lower than the first, and the third 267 meV lower. The closest fit to one threefold level has a split-off energy of 18 meV. That doesn't count as a value, since unrelated levels can fit so small an energy by chance.", "Without the coupling, the conduction edge isn't a threefold level that lies clear of the other bands, so it gets no split-off energy.", "Spins at the valence edge: the band's two branches lie within 1 meV of each other. Near the zone-boundary point k = (0.5, 0, 1) they have no splitting that is linear in k, or one with a coefficient under 0.05 eV Å. The fit gives about 0.030, which is too small to be resolved here.", "Spins at the conduction edge: the band's two branches lie within 1 meV of each other. Near Γ they have no splitting that is linear in k, or one with a coefficient under 0.05 eV Å. The fit gives about 0.023, which is too small to be resolved here.", "The remaining notes are on the crystal's structure and ground state.", "The crystal lies 28 meV per atom above another structure of this formula, a measured one (COD 1530739) in space group P-1."]}, "run_times": {"this_property": ["r²SCAN+SOC single point with band energies (5 atoms, 128 k-points, with a search for the band edges over many further k-points): 9 s on 16 vCPUs (AMD EPYC)."]}}